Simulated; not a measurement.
{"formula": "C15H12N2O", "space_group": "P-1", "property": "electric field gradients and quadrupole couplings", "method": {"name": "r²SCAN+rVV10", "program": "dft", "known_error": "In our tests on 74 crystals, 83 quadrupole couplings of various elements lay typically 10% from the measured ones, and within 25% four times in five, though small ones can be far off."}, "notes": ["The gradients are for atoms at rest. Vzz is the tensor's principal value of largest size. A coupling is the size of eQVzz/h, for the isotope's tabulated quadrupole moment Q (Stone, IAEA, INDC(NDS)-0833, 2021). A site's number counts its element's sites in the structure's order.", "Our tests had no ²H, and no ¹⁴N in a molecule. Where water or a CH₃, NH₃ or NH₄ group turns, a measured coupling is an average, and can be far smaller.", "The remaining notes are on the crystal's structure and ground state.", "In a crystal of molecules, the gap in r²SCAN+rVV10 was typically 35 to 45% narrower than by G₀W₀ in our tests."], "caution": "Some of these results are doubtful; see the notes after them.", "values": {"sites": {"C1": {"Vzz_1e21_V_per_m2": 3.01, "asymmetry": 0.14}, "C2": {"Vzz_1e21_V_per_m2": 2.6, "asymmetry": 0.34}, "C3": {"Vzz_1e21_V_per_m2": 3.24, "asymmetry": 0.11}, "C4": {"Vzz_1e21_V_per_m2": 2.66, "asymmetry": 0.18}, "C5": {"Vzz_1e21_V_per_m2": 2.59, "asymmetry": 0.19}, "C6": {"Vzz_1e21_V_per_m2": 3.11, "asymmetry": 0.26}, "C7": {"Vzz_1e21_V_per_m2": -2.49, "asymmetry": 0.95}, "C8": {"Vzz_1e21_V_per_m2": -3.7, "asymmetry": 0.87}, "C9": {"Vzz_1e21_V_per_m2": 2.57, "asymmetry": 0.51}, "C10": {"Vzz_1e21_V_per_m2": -2.17, "asymmetry": 0.9}, "C11": {"Vzz_1e21_V_per_m2": -3.04, "asymmetry": 0.14}, "C12": {"Vzz_1e21_V_per_m2": 2.82, "asymmetry": 0.34}, "C13": {"Vzz_1e21_V_per_m2": 2.7, "asymmetry": 0.1}, "C14": {"Vzz_1e21_V_per_m2": 0.64, "asymmetry": 0.8}, "C15": {"Vzz_1e21_V_per_m2": 2.76, "asymmetry": 0.17}, "H1": {"Vzz_1e21_V_per_m2": 2.9, "asymmetry": 0.06, "isotope": "2H", "quadrupole_coupling_size_MHz": 0.201, "highest_NQR_line_MHz": 0.153}, "H2": {"Vzz_1e21_V_per_m2": 2.79, "asymmetry": 0.06, "isotope": "2H", "quadrupole_coupling_size_MHz": 0.193, "highest_NQR_line_MHz": 0.147}, "H3": {"Vzz_1e21_V_per_m2": 2.85, "asymmetry": 0.06, "isotope": "2H", "quadrupole_coupling_size_MHz": 0.197, "highest_NQR_line_MHz": 0.15}, "H4": {"Vzz_1e21_V_per_m2": 2.88, "asymmetry": 0.07, "isotope": "2H", "quadrupole_coupling_size_MHz": 0.199, "highest_NQR_line_MHz": 0.153}, "H5": {"Vzz_1e21_V_per_m2": 2.71, "asymmetry": 0.08, "isotope": "2H", "quadrupole_coupling_size_MHz": 0.187, "highest_NQR_line_MHz": 0.144}, "H6": {"Vzz_1e21_V_per_m2": 2.89, "asymmetry": 0.05, "isotope": "2H", "quadrupole_coupling_size_MHz": 0.2, "highest_NQR_line_MHz": 0.152}, "H7": {"Vzz_1e21_V_per_m2": 2.82, "asymmetry": 0.06, "isotope": "2H", "quadrupole_coupling_size_MHz": 0.195, "highest_NQR_line_MHz": 0.149}, "H8": {"Vzz_1e21_V_per_m2": 2.85, "asymmetry": 0.07, "isotope": "2H", "quadrupole_coupling_size_MHz": 0.197, "highest_NQR_line_MHz": 0.151}, "H9": {"Vzz_1e21_V_per_m2": 2.79, "asymmetry": 0.03, "isotope": "2H", "quadrupole_coupling_size_MHz": 0.193, "highest_NQR_line_MHz": 0.146}, "H10": {"Vzz_1e21_V_per_m2": 2.82, "asymmetry": 0.03, "isotope": "2H", "quadrupole_coupling_size_MHz": 0.195, "highest_NQR_line_MHz": 0.148}, "H11": {"Vzz_1e21_V_per_m2": 2.83, "asymmetry": 0.07, "isotope": "2H", "quadrupole_coupling_size_MHz": 0.195, "highest_NQR_line_MHz": 0.15}, "H12": {"Vzz_1e21_V_per_m2": 2.72, "asymmetry": 0.03, "isotope": "2H", "quadrupole_coupling_size_MHz": 0.188, "highest_NQR_line_MHz": 0.142}, "O": {"Vzz_1e21_V_per_m2": 17.1, "asymmetry": 0.63, "isotope": "17O", "quadrupole_coupling_size_MHz": 10.6, "highest_NQR_line_MHz": 2.97}, "N1": {"Vzz_1e21_V_per_m2": -8.75, "asymmetry": 0.07, "Vzz_axis": "at 55° to its shortest bond (to C)", "isotope": "14N", "quadrupole_coupling_size_MHz": 4.32, "highest_NQR_line_MHz": 3.32}, "N2": {"Vzz_1e21_V_per_m2": -10.5, "asymmetry": 0.46, "Vzz_axis": "at 56° to its shortest bond (to C)", "isotope": "14N", "quadrupole_coupling_size_MHz": 5.17, "highest_NQR_line_MHz": 4.47}}}, "structure": {"cell": {"a": 5.172, "b": 9.121, "c": 12.584, "alpha": 74.31, "beta": 81.65, "gamma": 88.85}, "sites": [["C", "2i", 0.0171, 0.4958, 0.3274], ["C", "2i", 0.0389, 0.6884, 0.7749], ["C", "2i", 0.0999, 0.4304, 0.2391], ["C", "2i", 0.1457, 0.9342, 0.1806], ["C", "2i", 0.2041, 0.8673, 0.0933], ["C", "2i", 0.2035, 0.5596, 0.598], ["C", "2i", 0.2652, 0.7474, 0.6998], ["C", "2i", 0.3063, 0.9063, 0.2628], ["C", "2i", 0.3084, 0.1487, 0.4501], ["C", "2i", 0.3474, 0.6823, 0.6099], ["C", "2i", 0.3924, 0.0856, 0.3589], ["C", "2i", 0.4189, 0.7735, 0.0874], ["C", "2i", 0.4289, 0.2555, 0.8266], ["C", "2i", 0.4804, 0.7046, 0.9915], ["C", "2i", 0.4833, 0.1897, 0.7385], ["H", "2i", -0.0234, 0.7397, 0.8424], ["H", "2i", -0.0249, 1.004, 0.1871], ["H", "2i", 0.1289, 0.5902, 0.336], ["H", "2i", 0.0785, 0.8869, 0.029], ["H", "2i", 0.1345, 0.103, 0.5086], ["H", "2i", 0.2764, 0.474, 0.1822], ["H", "2i", 0.2708, 0.5096, 0.5302], ["H", "2i", 0.2644, 0.331, 0.8281], ["H", "2i", 0.316, 0.6354, 0.985], ["H", "2i", 0.3497, 0.3682, 0.9992], ["H", "2i", 0.3669, 0.2137, 0.671], ["H", "2i", 0.4814, 0.2072, 0.0877], ["O", "2i", 0.2395, 0.9711, 0.352], ["N", "2i", 0.4012, 0.8657, 0.7139], ["N", "2i", 0.4351, 0.262, 0.4648]], "relaxed_in": "r²SCAN+rVV10", "starting_structure": "a measured one from the Crystallography Open Database"}, "ground_state": {"method": "r²SCAN+rVV10", "program": "dft", "energy_above_hull_meV_per_atom": 209, "magnetic_order": "none"}, "notes_on_the_results": {"notes": ["By Löwdin's projections, N1's p orbital along the axis of Vzz holds 1.59 electrons, and the two across it 1.17 each on average; N2's p orbital along the axis of Vzz holds 1.62 electrons, and the two across it 1.11 each on average. These counts move charge from anions to cations, so they compare only between sites with like neighbours, and to about 0.03 electron. In our tests such counts followed large changes of a gradient, but not always those of about 10%.", "Where the asymmetry is near 1, Vzz's sign and axis say little."]}, "run_times": {"this_property": ["r²SCAN+rVV10 single point with electric field gradients (60 atoms, 84 k-points): 15 s on 16 vCPUs (AMD EPYC).", "r²SCAN+rVV10 single point (60 atoms, 84 k-points): 41 s on 16 vCPUs (AMD EPYC).", "Together these used 15 vCPU-minutes."]}}